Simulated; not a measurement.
{"property": "how strain changes a hop's barrier", "host": "rhombohedral LaAlO3", "formula": "LaAlO3", "defect": "an interstitial vanadium", "symbol": "V_i", "method": "Plane-wave PAW DFT, in a supercell of 160 sites with one k-point away from Γ, Gaussian smearing of 0.01 eV and no symmetry, at 0 K and without vibrations, dispersion or spin–orbit coupling. The starts are the lowest form and the highest saddle of the lowest path for long-range travel that a search with elastic bands had found in r²SCAN, without strain and with an older build. r²SCAN relaxed the atoms to 0.005 eV/Å without strain, and to 0.01 at each strain of the series. The saddle, to twice those forces, came from a minimum-mode search that tested its curvature and order once but not its ends, and was mostly followed by relaxations across that mode and our own Newton steps along it. HSE06 and PBEsol each moved the atoms again, without strain. Each method has its own lattice and elastic constants, and its cutoff's middle is 570 eV in r²SCAN, 510 eV in HSE06 and 510 eV in PBEsol. Each relaxed cell was searched for lower electronic states, with an open shell's net spin held. A strained one starts from the unstrained structure and magnetic order, so another form may come lower under strain. Dipoles come from the stress less the perfect supercell's, averaged over the defect's own symmetry. Charged formation energies have Kumagai and Oba's correction, with r²SCAN's static permittivity and its slope in the strain. Their dipoles take the band edge's own slope, in place of the program's estimated offset. A barrier is a plain difference of energies.", "known_error": "This kind missed its check against measurements. The main methods missed five measured migration volumes, all small, by 93% of their mean size on average. Only one was in a host with a gap, germanium, where r²SCAN has the right sign but over twice the size. No saddle's anisotropy was checked. A migration volume can depend on the supercell's size, mostly in oxides and Ge. In r²SCAN a larger supercell changed 13 of 77 migration volumes by over 10% and 0.5 Å³, with a median of 19% among those. Ten of them were among the 32 in oxides, and two among the five in Ge.", "definitions": "Strain and stress are positive in tension. The conventional cell's a lies along x and its b in the plane of x and y, and tensors are listed as xx, yy, zz, yz, xz and xy. The elastic dipole is minus the formation energy's slope in the strain, with the atoms' chemical potentials fixed. The relaxation volume is that energy's slope in the pressure, where 1 Å³ is 6.24 meV/GPa. It's the crystal's change of volume at a fixed number of sites. An atom's listed neighbours are only its nearest, and may leave out bonds that are over about a tenth longer. A charged defect's values depend on where its electrons go, and have the Fermi level tied to the valence band's top unless they name the conduction band. Where a strain splits either edge, dipoles and slopes take its mean. The barrier is the saddle's energy over the lowest form's, which needn't lie beside it, and leaves out the defect's formation. The migration dipole is the saddle's less the mean over the lowest form's orientations, and a positive migration volume means that pressure raises the barrier. Under biaxial strain the crystal is a film on the named plane with a free face, and under uniaxial stress a bar along the named direction with free sides, both by linear elasticity. Slopes are for the printed orientation under each equivalent plane or direction. The series takes at each sign the one that lowers the energy most, as if the defect could turn, and does so for the form and the saddle separately, so it gives the easiest copy of this hop, which needn't be enough for long-range travel. The barrier's slopes hold only while a strain splits the lowest form's orientations by less than kT.", "notes": ["This host's stress is far from linear in a strain of 1%, so its elastic constants, and the volumes and slopes that rest on them, are rough.", "The search for this path had a lower r²SCAN barrier in a larger supercell, so the barrier here, and any rate from it, probably depends on the cell's size.", "Another path's top lay within 0.15 eV of this saddle, and could come lower under strain.", "This charge needn't be the stable one at a given Fermi level.", "Without strain, one such path runs only along one line, or any equivalent one, and the search found none as low that spreads further.", "All the methods share a supercell and k-point that needn't have the host's symmetry. Where an unpaired electron has nearly equal orbitals to choose from, that can pick one or turn the dipole.", "The series has no value for the lowest form at a biaxial strain of -2%, a biaxial strain of -1% and a uniaxial strain of -1%, since the whole supercell distorted, so the strained host may not be stable around it.", "At a uniaxial strain of +1% in r²SCAN, the saddle may have changed its form, as its energy is 18 meV higher than the stresses account for.", "The series has no value for the saddle at a biaxial strain of -2%, since the whole supercell distorted, so the strained host may not be stable around it."], "host_crystal": {"space_group": "R-3c", "a_b_c_Å": {"r²SCAN": [5.369, 5.369, 13.111], "HSE06": [5.359, 5.359, 13.07], "PBEsol": [5.354, 5.354, 13.05]}, "volume_per_atom_Å3": {"r²SCAN": 10.91, "HSE06": 10.83, "PBEsol": 10.8}, "bulk_modulus_GPa": {"r²SCAN": 200, "HSE06": 200, "PBEsol": 195}, "elastic_constants_in_r²SCAN_GPa": {"C11": 335, "C12": 164, "C13": 95, "C14": 47, "C24": -47, "C33": 427, "C44": 114, "C56": 47, "C66": 86}, "band_gap_eV": {"r²SCAN": 4.39, "HSE06": 5.46, "PBEsol": 3.94}, "gap_under_pressure_meV_per_GPa": {"r²SCAN": -5.9, "HSE06": -9.1, "PBEsol": -7.3}}, "lowest_form": {"charge": 2, "net_spin_μB": 3, "structure_in_r²SCAN": {"point_group_within_0.04_Å": "-1", "in_words": "One V lies between the sites, with 4 O at 1.92 Å, 2 La at 2.47 Å and 4 Al at 2.75 to 2.76 Å. The host's other largest moves are La by 0.58 Å and La by 0.58 Å. The largest moments, in μB, are 2.10 on V, 0.24 on La and 0.24 on La.", "nearest_atoms_Å": ["V 0.00 0.00 0.00", "O 1.45 0.73 -1.03", "O 0.09 1.51 1.18", "O -1.45 -0.73 1.03", "O -0.09 -1.51 -1.18", "La -1.74 1.03 -1.42", "La 1.74 -1.03 1.42", "Al -1.38 0.80 2.25", "Al 1.38 2.39 0.00", "Al 1.38 -0.80 -2.25", "Al -1.38 -2.39 0.00"]}, "Bader_charges_and_volumes_in_r²SCAN": "V +1.44 e and 8.0 Å³; the perfect host's Al +2.60 e and 3.0 Å³; the perfect host's La +2.14 e and 16.6 Å³; the perfect host's O -1.58 e and 11.6 Å³", "elastic_dipole_eV": {"r²SCAN": [24.0, 20.5, 27.5, -3.8, 7.7, -1.9], "HSE06": [23.5, 20.9, 29.2, -4.0, 8.3, -0.9], "PBEsol": [20.6, 20.1, 28.1, -2.9, 6.8, 0.4]}, "relaxation_volume_Å3": {"r²SCAN": 19.1, "HSE06": 19.5, "PBEsol": 18.7}, "relaxation_volume_with_the_Fermi_level_at_the_conduction_band_Å3": {"r²SCAN": 17.2, "HSE06": 16.6, "PBEsol": 16.4}}, "saddle": {"charge": 2, "net_spin_μB": 3, "structure_in_r²SCAN": {"point_group_within_0.04_Å": "1", "in_words": "One V lies between the sites, with 1 O at 1.83 Å, 2 O at 2.01 Å, 2 O at 2.19 Å, 1 La at 2.28 Å and 2 Al at 2.50 Å. The host's other largest moves are La by 0.77 Å, O by 0.39 Å, O by 0.37 Å and O by 0.36 Å. The largest moments, in μB, are 2.17 on V, 0.26 on La and 0.10 on O.", "nearest_atoms_Å": ["V 0.00 0.00 0.00", "O 0.68 1.67 0.34", "O 1.77 -0.94 0.16", "O -0.66 0.48 -1.84", "O -1.94 0.96 0.36", "O 0.26 -0.30 2.16", "La -1.43 -1.70 0.54", "Al 1.94 0.48 1.51", "Al -0.96 2.15 -0.85", "O -2.37 -3.64 0.33"]}, "Bader_charges_and_volumes_in_r²SCAN": "V +1.40 e and 8.0 Å³", "elastic_dipole_eV": {"r²SCAN": [23.2, 35.4, 21.1, -3.2, -0.8, 15.0], "HSE06": [22.3, 35.0, 22.2, -3.3, -0.9, 15.7], "PBEsol": [19.7, 33.5, 21.5, -2.3, -0.2, 14.7]}, "relaxation_volume_Å3": {"r²SCAN": 21.3, "HSE06": 21.3, "PBEsol": 20.5}, "relaxation_volume_with_the_Fermi_level_at_the_conduction_band_Å3": {"r²SCAN": 19.4, "HSE06": 18.4, "PBEsol": 18.1}}, "hop": {"largest_moves_between_its_ends": "V by (0.6, -0.5, -1.1) Å", "barrier_eV": {"r²SCAN": 0.94, "HSE06": 0.99, "PBEsol": 0.94}, "migration_dipole_eV": {"r²SCAN": [1.0, 13.2, -6.4, -3.2, -0.8, 15.0], "HSE06": [0.1, 12.9, -6.9, -3.3, -0.9, 15.7], "PBEsol": [-0.6, 13.2, -6.5, -2.3, -0.2, 14.7]}, "migration_volume_Å3": {"r²SCAN": 2.2, "HSE06": 1.8, "PBEsol": 1.8}, "slopes_of_the_barrier": {"meV_per_%_of_biaxial_strain": {"(0 0 1)": {"r²SCAN": -170, "HSE06": -161, "PBEsol": -157}}, "meV_per_%_of_strain_under_uniaxial_stress": {"[1 0 0]": {"r²SCAN": 35, "HSE06": 43, "PBEsol": 78}, "[1 1 0]": {"r²SCAN": -281, "HSE06": -292, "PBEsol": -292}, "[0 1 0]": {"r²SCAN": 132, "HSE06": 142, "PBEsol": 154}}}, "classical_rates_with_an_assumed_prefactor_of_1e13_per_s": {"at_400_°C": {"log10_of_hops_per_s": {"r²SCAN": 6.0, "HSE06": 5.6, "PBEsol": 6.0}, "factor_at_1_GPa_of_pressure": {"r²SCAN": 0.79, "HSE06": 0.83, "PBEsol": 0.82}, "range_of_the_methods_in_decades": 0.4}}}, "agreement_of_the_methods": "Each of the defect's volumes and slopes has 3 methods. Of the 9 that aren't close to zero, they agree on every sign, and their range is a median 7% of the largest size.", "series_in_r²SCAN": {"hydrostatic_pressure": {"volume_change_%": [-1.5, 0.0, 1.5], "pressure_GPa": [3.11, 0.0, -2.89], "lowest_form": {"mean_distance_from_V_to_its_4_nearest_O_Å": [1.916, 1.922, 1.928]}, "saddle": {"mean_distance_from_V_to_its_3_nearest_O_Å": [1.947, 1.952, 1.957]}, "barrier_eV": [0.979, 0.936, 0.894]}, "biaxial_strain_on_(0 0 1)": {"strain_%": [-2.0, -1.0, 0.0, 1.0, 2.0], "stress_GPa": [-9.87, -4.75, 0.0, 4.41, 8.51], "volume_change_per_unit_strain": 1.56, "lowest_form": {"mean_distance_from_V_to_its_4_nearest_O_Å": [null, null, 1.922, 1.928, 1.934]}, "saddle": {"mean_distance_from_V_to_its_3_nearest_O_Å": [null, 1.945, 1.952, 1.956, 1.962]}, "barrier_eV": [null, null, 0.936, 0.77, 0.617]}, "uniaxial_stress_along_[1 0 0]_unless_another_is_named": {"strain_%": [-1.0, 0.0, 1.0], "stress_GPa": [-2.92, 0.0, 3.09], "volume_change_per_unit_strain": 0.35, "lowest_form": {"mean_distance_from_V_to_its_4_nearest_O_Å": [null, 1.922, 1.922]}, "saddle": {"direction": ["[0 1 0]", null, "[1 1 0]"], "mean_distance_from_V_to_its_3_nearest_O_Å": [1.944, 1.952, 1.951]}, "barrier_eV": [null, 0.936, 0.743]}}, "run_times": ["r²SCAN relaxation and search for lower states of the perfect supercell, in the DFT code (160 atoms): 339 s on 8 vCPUs (AMD EPYC).", "r²SCAN relaxation and search for lower states, in the DFT code (161 atoms): 463 s on 8 vCPUs (AMD EPYC 9755).", "r²SCAN relaxations and searches for lower states under strain of the perfect supercell, in the DFT code, 5 runs (160 atoms): 477 to 950 s each on 8 vCPUs (AMD EPYC).", "r²SCAN relaxations and searches for lower states under strain, in the DFT code (161 atoms): 3,619 s on 8 vCPUs (AMD EPYC 9755).", "r²SCAN saddle search and search for lower states, in the DFT code (161 atoms): 3,155 s on 8 vCPUs (AMD EPYC 9755).", "r²SCAN saddle searches and searches for lower states under strain, in the DFT code (161 atoms): 4,708 s on 8 vCPUs (AMD EPYC 9755).", "HSE06 relaxation and search for lower states of the perfect supercell, in the DFT code (160 atoms): 37 s on one H200.", "HSE06 relaxation and search for lower states, in the DFT code (161 atoms): 37 s on one H100.", "HSE06 saddle search and search for lower states, in the DFT code (161 atoms): 42 s on one H100.", "PBEsol relaxation and search for lower states of the perfect supercell, in the DFT code (160 atoms): 165 s on 8 vCPUs (AMD EPYC).", "PBEsol relaxation and search for lower states, in the DFT code (161 atoms): 341 s on 8 vCPUs (AMD EPYC 9755).", "PBEsol saddle search and search for lower states, in the DFT code (161 atoms): 375 s on 8 vCPUs (AMD EPYC 9755)."]}